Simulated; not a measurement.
{"formula": "SrFeZnGa2", "space_group": "P4/mmm", "property": "Bader charges", "method": {"name": "r²SCAN, with Bader's analysis of the density", "program": "our DFT code", "known_error": "In our tests on over 100 crystals, our DFT code's and VASP's mean charges of an element differed by 0.01 e in the median, and by about 0.3 e at most, in perchlorates, where our DFT code's match a calculation with all the electrons."}, "notes": ["A Bader charge is not an oxidation state: in a salt it's usually smaller, and in an alloy it also counts how the atoms share the space.", "Our own script averages the atoms' charges, and gives any maximum of the density on a bond between two like atoms of a non-metal or metalloid to those atoms.", "Electrons between the atoms, as in an electride, count as an atom's unless the density has a maximum there.", "The remaining notes are on the crystal's structure and ground state.", "r²SCAN puts the magnetic metals Cr, Fe and Co too low in energy beside many of their compounds, so one that has been made can seem unstable, most of all where that element is among its competing phases.", "r²SCAN can give a metal moments that are too large, or that the real one lacks, and can choose the wrong order."], "values": {"mean_charges_e": {"Sr": 1.36, "Fe": -0.38, "Zn": -0.26, "Ga": -0.36}, "mean_basin_volumes_Å3": {"Sr": 19.5, "Fe": 15.2, "Zn": 21.1, "Ga": 23.2}}, "structure": {"cell": {"a": 4.631, "c": 4.762}, "sites": [["Sr", "1a", 0, 0, 0], ["Fe", "1d", 0.5, 0.5, 0.5], ["Zn", "1c", 0.5, 0.5, 0], ["Ga", "2e", 0, 0.5, 0.5]], "relaxed_in": "r²SCAN", "starting_structure": "a calculated one from the Alexandria database"}, "ground_state": {"method": "r²SCAN", "program": "our DFT code", "energy_above_hull_meV_per_atom": 146, "magnetic_order": "antiferromagnetic"}, "run_times": {"this_property": ["Our DFT code, r²SCAN single point with Bader charges (10 atoms, 432 k-points, spin-polarised): 22 s on 16 vCPUs (Intel Xeon)."]}}